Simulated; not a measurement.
{"formula": "Li2NpS3", "space_group": "C2/m", "property": "band gap", "method": {"name": "HSE06, without phonons or spin–orbit coupling", "program": "dft", "known_error": "We have no test on such magnets, and in our tests on four magnetic dioxides of actinides HSE06 missed the measured gap by 0.3 eV on average."}, "notes": ["Whether the gap is direct is judged in the zone of the magnetic cell, which is twice as large as the crystal's primitive cell and folds its bands.", "Spin–orbit coupling, which is left out, splits a partly filled f shell, and may change this gap markedly.", "The remaining notes are on the crystal's structure and ground state.", "A partly filled 5f shell has several states in r²SCAN, and a calculation can end in one that is up to 0.1 eV per atom above the lowest, with another gap and another ranking of the magnetic orders.", "The ground state's moments on neptunium are the spins alone, without the orbital moments that spin–orbit coupling brings. The real moments on neptunium, and their order, may be quite different, or they may vanish.", "r²SCAN puts the filled 5f levels of neptunium too high and the empty ones too low, so the real gap may be much wider than r²SCAN's.", "r²SCAN can choose the wrong magnetic order, or give one to a crystal that really has none."], "values": {"band_gap_eV": 2.53, "gap_type": "indirect, but nearly direct", "least_direct_gap_eV": 2.54, "band_gap_with_spin_orbit_eV": null}, "structure": {"cell": {"a": 6.742, "b": 11.657, "c": 6.528, "beta": 110.19}, "sites": [["Li", "2a", 0, 0, 0], ["Li", "2d", 0, 0.5, 0.5], ["Li", "4g", 0, 0.3343, 0], ["Np", "4h", 0, 0.1665, 0.5], ["S", "4i", 0.2412, 0, 0.752], ["S", "8j", 0.2466, 0.1708, 0.2528]], "relaxed_in": "r²SCAN", "starting_structure": "a guess, made by putting other elements into another crystal's structure, and relaxing or resizing it with learned potentials"}, "ground_state": {"method": "r²SCAN", "program": "dft", "energy_above_hull_meV_per_atom": 0, "band_gap_eV": 1.22, "band_gap_with_spin_orbit_eV": 1.05, "magnetic_order": "antiferromagnetic"}, "notes_on_the_results": {"notes": ["HSE06 with spin–orbit coupling isn't set up here for magnets. The change that the coupling makes in r²SCAN would leave a gap of 2.37 eV, but what it does to this partly filled shell there needn't hold in HSE06."]}, "run_times": {"this_property": ["HSE06 single point with band energies, 2 runs (24 atoms, 18 k-points, bands at 7 k-points, spin-polarised): 20 to 38 min each on 16 vCPUs (Intel Xeon).", "PBEsol+U single point, 2 runs (24 atoms, 9 k-points, spin-polarised): 29 to 75 s each on 4 vCPUs (Intel Xeon).", "PBEsol+U single point (24 atoms, 9 k-points, spin-polarised): 43 s on 16 vCPUs (Intel Xeon).", "PBEsol+U search for the lowest filling of the orbitals (24 atoms, 9 k-points, spin-polarised, light settings): 8.3 min on 4 vCPUs (Intel Xeon).", "Together these used 16 vCPU-hours."]}}